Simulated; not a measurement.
{"formula": "TaP2O7", "space_group": "Pa-3", "property": "magnetic ground state among collinear orders", "method": {"name": "r²SCAN", "program": "dft", "known_error": "On insulators without a U in our tests, it told rightly whether a magnet has a net moment or is an antiferromagnet in 124 of 135, missed measured ordered moments by 0.4 μB on average, and gave an order to 9 of 22 that really have none. Its competing phases and elements may have used any of our builds. Put on one zero, their energies agreed within 0.13 meV per atom in nine of ten, but about one magnetic run in fifty ended in another state."}, "notes": ["The moments are spins alone, and a site's is that within a sphere whose radius is about 0.4 of its atom's shortest bond. That holds only a third to three quarters of a 4d or 5d ion's spin.", "The values with spin–orbit coupling rest on a further run, with no atom moved and the spins started along c. All the others leave it out.", "The magnetic orders were compared without spin–orbit coupling, which is strong on Ta, and can change which is lowest."], "caution": "Some of these results are doubtful; see the notes after them.", "structure": {"cell": {"a": 8.355}, "sites": [["Ta", "4a", 0, 0, 0], ["P", "8c", 0.3911, 0.3911, 0.3911], ["O", "4b", 0.5, 0.5, 0.5], ["O", "24d", 0.0568, 0.7203, 0.4174]], "relaxed_in": "r²SCAN", "starting_structure": "a calculated one from the Materials Project"}, "values": {"magnetic_order": "ferromagnetic", "kind_of_order_is_decided_in_this_method": true, "net_moment_μB_per_formula_unit": 1.0, "magnetisation_T": 0.08, "site_moments_μB": {"Ta": 0.4}, "with_spin_orbit": {"sizes_of_spin_moments_μB": {"Ta": 0.38}, "net_spin_moment_μB_per_formula_unit": 0.96}, "without_it_on_the_same_k_points": {"sizes_of_spin_moments_μB": {"Ta": 0.4}, "net_spin_moment_μB_per_formula_unit": 1.0}, "list_of_orders_from_another_structure_or_filling": [{"order": "parallel spins", "energy_meV_per_magnetic_atom": 0}, {"order": "spins opposed in 1/4 of the Ta–Ta pairs at 5.89 Å and half at 5.95 Å", "energy_meV_per_magnetic_atom": 3.3}, {"order": "spins opposed in half of the Ta–Ta pairs at 5.89 Å and none at 5.95 Å", "energy_meV_per_magnetic_atom": 4.5}, {"order": "spins opposed in half of the Ta–Ta pairs at 5.89 Å and all at 5.95 Å", "energy_meV_per_magnetic_atom": 8.1}, {"order": "spins opposed in all of the Ta–Ta pairs at 5.89 Å and none at 5.95 Å", "energy_meV_per_magnetic_atom": 9.2}]}, "ground_state": {"method": "r²SCAN", "program": "dft", "energy_above_hull_meV_per_atom": 87}, "notes_on_the_results": {"notes": ["By their coarse meshes of k-points, the list's energies can be several meV off.", "The runs in the list of orders had another structure, spin state or filling of the orbitals than the ground state, so their energies don't measure the coupling of its spins.", "Another structure of this formula, one built by analogy with a form of VP₂O₇, in space group P2_1, lies 15 meV per atom below the crystal.", "This is the lowest state found from 15 collinear starts. The list's distances and energies, per Ta, are from rougher runs with fewer k-points, on one structure close to the final one. With the two compared states relaxed and with the full k-points, the best other state of short period (spins opposed in half of the pairs at 5.89 Å and all at 5.95 Å) lies 7.6 meV per Ta higher. An order that turns over less often, as with two layers up and two down, or unevenly, as with one spin in four, lies closer to parallel spins, at +3.3 meV per Ta with the full k-points, but isn't counted as the best other state. At least one more order whose period is longer than the shortest in its direction lies closer too, and isn't counted either.", "Parallel spins gain 83 meV per Ta on leaving the crystal's symmetry, under which the electrons share a degenerate level's orbitals equally. That comes from filling some of those orbitals rather than others, together with the distortion, and mostly from the filling if the atoms hardly move.", "A distortion to a lower symmetry strains the crystal by up to 1.3% and shifts atoms by up to 0.03 Å, which is averaged out in the structure that is given. Before that averaging, Ta has 6 O (2 at 1.97 and 4 at 2.05 Å).", "Without a U, the gap in r²SCAN of a compound with moments on an open d shell can be several times too narrow."]}}